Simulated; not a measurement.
{"formula": "LiCa2LaTe4", "space_group": "P2/m", "property": "band gap", "method": {"name": "HSE06, without phonons or spin–orbit coupling, but for the values that name the coupling", "program": "dft", "known_error": "In our tests on 150 semiconductors to which it gave 1 to 4 eV, HSE06 missed the measured gap by 0.3 eV on average, and was up to about 1 eV too narrow in ionic ones."}, "notes": ["The change that spin–orbit coupling makes to the gap is from HSE06 made self-consistent with it.", "In our tests on 16 gaps under 4 eV, HSE06 with the coupling was 0.2 eV narrower than measured on average, and it can be 1 eV narrower in an ionic crystal."], "structure": {"cell": {"a": 7.699, "b": 4.524, "c": 7.768, "beta": 109.02}, "sites": [["Li", "1a", 0, 0, 0], ["Ca", "1f", 0, 0.5, 0.5], ["Ca", "1g", 0.5, 0, 0.5], ["La", "1e", 0.5, 0.5, 0], ["Te", "2m", 0.2423, 0, 0.7502], ["Te", "2n", 0.2464, 0.5, 0.2492]], "relaxed_in": "r²SCAN+rVV10", "starting_structure": "a calculated one from the Alexandria database"}, "values": {"band_gap_eV": 1.47, "gap_type": "direct", "valence_top_at": "Γ", "conduction_bottom_at": "Γ", "least_direct_gap_eV": 1.47, "band_gap_with_spin_orbit_eV": 1.2, "least_direct_gap_with_spin_orbit_eV": 1.2}, "ground_state": {"method": "r²SCAN+rVV10", "program": "dft", "energy_above_hull_meV_per_atom": 36, "band_gap_eV": 1.19, "band_gap_with_spin_orbit_eV": 0.95, "magnetic_order": "none"}, "run_times": {"this_property": ["HSE06 single point with band energies (8 atoms, 54 k-points, bands at 5 k-points): 29 s on 16 vCPUs (Intel Xeon).", "HSE06 single point (8 atoms, 18 k-points): 4 s on 16 vCPUs (AMD EPYC).", "HSE06+SOC single point (8 atoms, 18 k-points): 23 s on 16 vCPUs (AMD EPYC).", "Together these used 15 vCPU-minutes."]}}